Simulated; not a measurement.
{"formula": "Mg3Zn2Ga4", "space_group": "C2/m", "property": "Bader charges", "method": {"name": "r²SCAN, with Bader's analysis of the density", "program": "our DFT code", "known_error": "In our tests on over 100 crystals, our DFT code's and VASP's mean charges of an element differed by 0.01 e in the median, and by about 0.3 e at most, in perchlorates, where our DFT code's match a calculation with all the electrons."}, "notes": ["Sites are numbered by element in the order of the structure's list, and are given only where an element's atoms differ by 0.05 e or more.", "A Bader charge is not an oxidation state: in a salt it's usually smaller, and in an alloy it also counts how the atoms share the space.", "Our own script averages the atoms' charges, and gives any maximum of the density on a bond between two like atoms of a non-metal or metalloid to those atoms.", "Electrons between the atoms, as in an electride, count as an atom's unless the density has a maximum there."], "structure": {"cell": {"a": 9.775, "b": 4.198, "c": 8.541, "beta": 113.14}, "sites": [["Mg", "2a", 0, 0, 0], ["Mg", "4i", 0.3191, 0, 0.3742], ["Zn", "4i", 0.4068, 0, 0.7389], ["Ga", "4i", 0.0163, 0, 0.3577], ["Ga", "4i", 0.2518, 0, 0.9104]], "relaxed_in": "r²SCAN", "starting_structure": "a calculated one from the Alexandria database"}, "values": {"mean_charges_e": {"Mg": 1.57, "Zn": -0.71, "Ga": -0.83}, "charges_of_unlike_sites_e": {"Ga1": -1.0, "Ga2": -0.65}, "mean_basin_volumes_Å3": {"Mg": 6.8, "Zn": 22.2, "Ga": 24.1}}, "ground_state": {"method": "r²SCAN", "program": "our DFT code", "energy_above_hull_meV_per_atom": 35, "magnetic_order": "none"}, "run_times": {"this_property": ["Our DFT code, r²SCAN single point with Bader charges (9 atoms, 576 k-points): 15 s on 16 vCPUs (AMD EPYC)."]}}